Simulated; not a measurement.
{"formula": "BaSrTi2O6", "space_group": "Fm-3m", "property": "the band gap in LAK, TASK, mTASK or HLE17, semilocal stand-ins for a hybrid", "method": {"name": "a meta-GGA made for gaps, starting from the crystal as relaxed in r²SCAN", "program": "VASP 6.6.1", "settings": {"functional": "LAK"}, "run_in": "LAK", "in_general": "Each meta-GGA is self-consistent on the ground state's structure and magnetic order, without spin–orbit coupling. In our tests against measured gaps, mean errors for s–p semiconductors and wide-gap insulators were: TASK +0.1 and −0.5 eV, mTASK +0.4 and +0.5, LAK −0.2 and −2.4, HLE17 −0.3 and −1.7, and r²SCAN −0.6 and −2.5. All were low for oxides with empty d shells, and TASK averaged −0.7 in oxides and fluorides. VASP gives the levels, and our own scripts find the band edges. Any check in GPAW calls Libxc through a wrapper of our own for LAK and HLE17, and makes some of its PAW files afresh.", "caveats": ["The real crystal has Ba and Sr at random. This is an ordered cubic model of it, in which they alternate."]}, "values": {"band_gap_in_LAK_in_eV": 2.35, "excess_of_the_least_direct_gap_over_the_band_gap_in_LAK_in_eV": 0}, "structure": {"cell": {"a": 7.905}, "sites": [["Ba", "4a", 0, 0, 0], ["Sr", "4b", 0.5, 0.5, 0.5], ["Ti", "8c", 0.25, 0.25, 0.25], ["O", "24d", 0, 0.25, 0.25]], "relaxed_in": "r²SCAN", "starting_structure": "a guess, made by putting Sr on some of the Ba sites of a supercell of BaTiO3"}, "notes_on_the_results": {"notes": ["Band gap in LAK, by VASP, on the structure that r²SCAN gave: 2.35 eV, direct, at Γ.", "Band gap in r²SCAN itself, by our DFT code in the ground state: 2.21 eV, direct, at Γ."]}, "run_times": {"this_calculation": ["VASP, LAK ground state and band-edge search (10 atoms, 4×4×4 k-mesh): 2.2 min on 16 vCPUs (Intel Xeon)."]}}